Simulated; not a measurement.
{"formula": "Sc2CoZn16", "space_group": "R3m", "property": "Bader charges", "method": {"name": "r²SCAN, with Bader's analysis of the density", "program": "our DFT code", "known_error": "In our tests on over 100 crystals, our DFT code's and VASP's mean charges of an element differed by 0.01 e in the median, and by about 0.3 e at most, in perchlorates, where our DFT code's match a calculation with all the electrons."}, "notes": ["Sites are numbered by element in the order of the structure's list, and are given only where an element's atoms differ by 0.05 e or more.", "A Bader charge is not an oxidation state: in a salt it's usually smaller, and in an alloy it also counts how the atoms share the space.", "Our own script averages the atoms' charges, and gives any maximum of the density on a bond between two like atoms of a non-metal or metalloid to those atoms.", "Electrons between the atoms, as in an electride, count as an atom's unless the density has a maximum there.", "The remaining notes are on the crystal's structure and ground state.", "r²SCAN puts the magnetic metals Cr, Fe and Co too low in energy beside many of their compounds, so one that has been made can seem unstable, most of all where that element is among its competing phases.", "r²SCAN can give a metal moments that are too large, or that the real one lacks, and can choose the wrong order."], "structure": {"cell": {"a": 8.705, "c": 12.808}, "sites": [["Sc", "3a", 0, 0, 0], ["Sc", "3a", 0, 0, 0.3409], ["Co", "3a", 0, 0, 0.5678], ["Zn", "3a", 0, 0, 0.7663], ["Zn", "9b", 0.1619, 0.8381, 0.4982], ["Zn", "9b", 0.1637, 0.8363, 0.1481], ["Zn", "9b", 0.1731, 0.8269, 0.8484], ["Zn", "18c", 0.0376, 0.3706, 0.3311]], "relaxed_in": "r²SCAN", "starting_structure": "a calculated one from the Alexandria database"}, "values": {"mean_charges_e": {"Sc": 1.54, "Co": -0.18, "Zn": -0.18}, "charges_of_unlike_sites_e": {"Zn1": -0.12, "Zn2": -0.15, "Zn3": -0.21, "Zn4": -0.21, "Zn5": -0.18}, "mean_basin_volumes_Å3": {"Sc": 12.8, "Co": 14.4, "Zn": 15.0}}, "ground_state": {"method": "r²SCAN", "program": "our DFT code", "energy_above_hull_meV_per_atom": 26, "magnetic_order": "antiferromagnetic"}, "run_times": {"this_property": ["Our DFT code, r²SCAN single point with Bader charges (38 atoms, 200 k-points, spin-polarised): 3.2 min on 16 vCPUs (AMD EPYC)."]}}